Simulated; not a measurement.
{"formula": "MnPdSb4", "space_group": "P2/m", "property": "surface energy and work function", "of": {"face": "(1 1 0)", "termination": "2 Sb, with MnPd at 0.65 Å beneath it as cut"}, "method": {"name": "r²SCAN on a slab", "program": "dft", "known_error": "In our r²SCAN tests on four faces of Fe and Ni, work functions were 0.25 to 1.0 eV too low, and Fe's mean surface energy matched measurement; other magnets' are untested."}, "notes": ["The slab was started in the crystal's magnetic order, and no other was tried at the face.", "The surface stress is rough: in our test on one face of a metal, it went from 0.8 to 1.9 N/m with the mesh and the thickness.", "The moments are sizes, for each element's outermost atoms, however deep those lie. Each is within a sphere whose radius is about 0.4 of its atom's shortest bond, so a change in that bond at the face changes the value by that alone.", "The cut breaks 4.4 Mn–Sb (2.71 Å) and 4.4 Pd–Sb (2.70 Å) bonds per nm², for the two new faces together.", "The slab is bare and stoichiometric. A learned potential (PET-OMat) chose its cut and starting positions, from which r²SCAN relaxed it. A reconstruction may have been missed, and no other thickness was tried.", "The values leave out spin–orbit coupling.", "The remaining notes are on the crystal's structure and ground state.", "r²SCAN can give a metal moments that are too large, or that the real one lacks, and can choose the wrong order."], "caution": "The crystal's structure or ground state is in some doubt; see the notes after the results.", "structure": {"cell": {"a": 5.494, "b": 3.948, "c": 6.66, "beta": 89.76}, "sites": [["Mn", "1a", 0, 0, 0], ["Pd", "1h", 0.5, 0.5, 0.5], ["Sb", "2m", 0.2042, 0, 0.6322], ["Sb", "2n", 0.2956, 0.5, 0.1356]], "relaxed_in": "r²SCAN", "starting_structure": "a calculated one, made by putting other elements into a structure from the Materials Project or the Crystallography Open Database and relaxing it with the learned potential PET-OMat", "slab": {"atoms": 48, "thickness_A": 12.8, "surface_cell": {"a": 9.51, "b": 9.48, "gamma": 90.9}}}, "values": {"surface_energy_J_per_m2": 0.58, "work_function_eV": 4.71, "tensile_surface_stress_averaged_over_directions_N_per_m": -0.3, "outer_atoms_move_out_from_slab_middle_A": {"Sb": -0.18}, "moment_within_spheres_of_topmost_atoms_μB": {"Mn": 3.7}, "their_moment_within_spheres_in_the_crystal_μB": {"Mn": 3.46}}, "ground_state": {"method": "r²SCAN", "program": "dft", "energy_above_hull_meV_per_atom": 29, "magnetic_order": "antiferromagnetic"}, "notes_on_the_results": {"notes": ["The remaining notes are on the crystal's structure and ground state.", "The crystal's relaxation moved far from the starting structure."]}, "run_times": {"this_property": ["The learned potential PET-OMat, first guess at the structure, which DFT may not use (12 atoms): 12 s on 4 vCPUs (AMD EPYC).", "The learned potential PET-OMat, screening and relaxations of candidate slabs, 3 runs (at most 96 atoms): from 57 s (1 face) to 5.9 min (13 faces) on 16 vCPUs (AMD EPYC), summing to 7.9 min.", "r²SCAN relaxation in a fixed cell, 3 runs (spin-polarised, cell with vacuum): from 1.8 min (24 atoms, 50 k-points, 7 steps) to 5.4 min (48 atoms, 16 k-points, 8 steps) on 16 vCPUs (AMD EPYC), summing to 9.1 min.", "r²SCAN single point, 6 runs (spin-polarised): from 38 s (12 atoms, 784 k-points) to 2.0 min (48 atoms, 36 k-points, cell with vacuum) on 16 vCPUs, summing to 6.8 min.", "Together these used 6.4 vCPU-hours.", "These runs were for 3 cuts of its faces together."]}}